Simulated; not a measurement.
{"formula": "Pd3Sn", "space_group": "Pm-3m", "property": "relaxed structure and ground state", "method": {"name": "BLYP", "program": "dft", "in_general": "The crystal is relaxed with density functional theory in a plane-wave PAW code, using BLYP, a GGA functional, with spin. DFT starts from a learned potential's guess (PET-MAD or PET-OMat) where that lies near the starting structure, and from the starting structure too where the guess goes far. A few collinear magnetic orders are tried wherever a moment survives, and the relaxation keeps the starting symmetry unless such an order lowers it. All this is at 0 K, for perfectly ordered crystals, without zero-point energy, spin–orbit coupling, a Hubbard U or long-range dispersion forces."}, "values": {"volume_Å3_per_atom": 17.59, "density_g_per_cm3": 10.33, "formation_energy_eV_per_atom": -0.372, "band_gap_eV": 0.0, "magnetic_order": "none"}, "structure": {"cell": {"a": 4.129}, "sites": [["Pd", "3c", 0, 0.5, 0.5], ["Sn", "1a", 0, 0, 0]], "relaxed_in": "BLYP", "starting_structure": "a measured one from the Crystallography Open Database", "before_relaxation": {"space_group": "Pm-3m", "cell": {"a": 3.967}, "sites": [["Pd", "3c", 0, 0.5, 0.5], ["Sn", "1a", 0, 0, 0]]}}, "measured": ["Measured at an unlisted temperature: a = 3.967 Å (Shelton et al., The Canadian Mineralogist 19, 599, 1981; COD 9004160). The relaxed volume is 12.8% larger."], "notes_on_the_results": {"notes": ["Relaxed Pd₃Sn: space group Pm-3m, 4 atoms in the primitive cell, 17.59 Å³ per atom, 10.33 g/cm³", "Neighbours: Pd has 8 Pd at 2.92 Å and 4 Sn at 2.92 Å [cuboctahedron]. Sn has 12 Pd at 2.92 Å [cuboctahedron].", "Formation energy: −0.372 eV per atom, from fcc Pd (space group Fm-3m, ferromagnetic in BLYP, unlike the real metal) and grey Sn (space group Fd-3m).", "Magnetism: no moments. No lower state came from starting with parallel spins.", "Band gap (BLYP): none, as the valence and conduction bands overlap, by at least 0.56 eV. The density of states at the Fermi level, averaged over about 0.1 eV, is 0.20 per eV per atom."]}, "run_times": {"this_calculation": ["BLYP single point, 4 runs (4 atoms): from 4 s (500 k-points, light settings) to 5 s (500 k-points, spin-polarised, light settings) on 4 vCPUs, summing to 19 s.", "BLYP relaxation, 2 runs (4 atoms): 5 s (9×9×9 k-mesh, 6 steps) and 10 s (3,456 k-points, 2 steps) on 4 vCPUs.", "BLYP single point with band energies, 4 runs (4 atoms, 686 k-points): from 3 s (bands at 13 k-points) to 10 s (bands at 344 k-points) on 4 vCPUs, summing to 24 s.", "Together these used 3.9 vCPU-minutes."]}}